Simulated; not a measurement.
{"formula": "BaMgRhZn2", "space_group": "P4/mmm", "property": "plasma frequency and Fermi velocity", "method": {"name": "r²SCAN", "program": "The DFT code and BoltzTraP2 26.3.1", "known_error": "In our tests on 28 metals, its plasma frequencies missed the measured ones by 13% in the median and were mostly too high, most of all in the magnets Fe and FeSn, at 1.7 and 2.6 times the measured."}, "notes": ["BoltzTraP2 interpolated the bands from 168 irreducible k-points. The sums over the Fermi surface are at 300 K, without spin–orbit coupling. The plasma frequency is Drude's, unscreened. All electrons are taken to have one mean free path λ, which isn't calculated. Correlations that make electrons heavier are left out."], "structure": {"cell": {"a": 4.939, "c": 4.924}, "sites": [["Ba", "1a", 0, 0, 0], ["Mg", "1c", 0.5, 0.5, 0], ["Rh", "1d", 0.5, 0.5, 0.5], ["Zn", "2e", 0, 0.5, 0.5]], "relaxed_in": "r²SCAN", "starting_structure": "a calculated one from the Alexandria database"}, "values": {"plasma_frequency_eV": 4.24, "rms_fermi_velocity_1e5_m_per_s": 5.32, "resistivity_times_mean_free_path_1e-16_ohm_m2": 16.7, "lowest_plasma_frequency_eV": 4.21, "highest_plasma_frequency_eV": 4.31, "resistivity_times_mean_free_path_along_best_axis_1e-16_ohm_m2": 15.6, "resistivity_times_mean_free_path_along_worst_axis_1e-16_ohm_m2": 17.3}, "ground_state": {"method": "r²SCAN", "program": "dft", "energy_above_hull_meV_per_atom": 48, "magnetic_order": "none"}, "notes_on_the_results": {"notes": ["The plasma frequency is 4.21 eV in the ab plane and 4.31 along c, with a root mean square of 4.24. On their own k-mesh, these sums have 0.58 states per eV and atom at the Fermi level.", "The resistivity times λ is 17.3 × 10⁻¹⁶ Ω m² in the ab plane and 15.6 along c, with a harmonic mean of 16.7."]}, "run_times": {"this_property": ["r²SCAN single point with band energies, 3 runs (5 atoms, 360 k-points): from 11 s (bands at 70 k-points) to 14 s (bands at 320 k-points) on 4 vCPUs (AMD EPYC), summing to 36 s.", "BoltzTraP2, band interpolation and Boltzmann transport, 2 runs (5 atoms, 4 bands): 7 s (168 irreducible k-points) and 8 s (70 irreducible k-points) on 4 vCPUs (AMD EPYC).", "Together these used 3.4 vCPU-minutes."]}}